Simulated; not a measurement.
{"formula": "PrInO3", "space_group": "Pnma", "property": "point defect", "of": {"defect": "Pr on In's site"}, "method": {"name": "DD-RSH-CAM supercell at one k-point, with the atoms held where r²SCAN left them after a search in PBEsol, and corrected for its size, with the 4f electrons of Pr held in the core, as many as Pr³⁺ has", "program": "VASP 6.6.1, with our DFT code for the band gap and the permittivities, and pydefect 0.10.1 for the correction", "known_error": "This sort of defect wasn't checked systematically, but donors' levels deeper than 0.1 eV were 0.4 eV from measured ones on average, and anion vacancies' 0.2 eV; any level at which the 4f shell of Pr gains or loses an electron is missing, and so is any charge that needs one."}, "notes": ["Charges from +4 to −2 were calculated, in a supercell of 80 atoms whose images lie 11.4 Å apart. There, at one mean-value k-point, away from Γ, VASP relaxed 22 defect structures with PBEsol, and then, with r²SCAN, the best at each charge that the defect held. A relaxation stops, often at its first step in the second functional, once it is predicted to gain under 4 meV more in the first or 8 meV in the second, and that gain is counted. One that runs out of steps may have up to 50 meV left. The size correction (after Kumagai and Oba) uses a static permittivity of 18 to 22 by axis.", "A real Pr ion may take a hole itself, and turn tetravalent, so a state or level that has holes on other atoms may not be real.", "An electron that might trap itself beside it wasn't sought. This Pr has no valence electron left to give once the defect's charge is 0, so at +2 the further holes are on the host's atoms. Only the nearest neighbours are listed, so longer bonds may be left out.", "In our tests on nine oxides of Zn, Cd or main-group metals, DD-RSH-CAM's gap was always wider than the measured one, by 0.7 eV on average. So this gap may be too wide, and levels may lie nearer one edge or both than is given.", "The remaining notes are on the crystal's structure and ground state.", "Pr is calculated as trivalent, with its 4f electrons held in the core, so their moment and levels are left out. Its PAW file is pslibrary's, regenerated with an added f projector that was set by agreement with VASP.", "Pr's filled 4f level can really lie above the anions' bands, and narrow the gap greatly.", "The gap in r²SCAN is usually too narrow, unless a real 4f level lies inside it."], "caution": "Some of these results are doubtful; see the notes after them.", "structure": {"cell": {"a": 5.958, "b": 8.205, "c": 5.676}, "sites": [["Pr", "4c", 0.0606, 0.25, 0.4812], ["In", "4a", 0, 0, 0], ["O", "4c", 0.4526, 0.25, 0.6182], ["O", "8d", 0.1971, 0.5618, 0.6945]], "relaxed_in": "r²SCAN", "starting_structure": "a calculated one from the Materials Project"}, "values": {"host_band_gap_eV": 5.25, "stable_charges": null, "transition_levels": [{"charges": "+2/+1", "above_valence_band_eV": null, "below_conduction_band_eV": null}, {"charges": "+1/0", "above_valence_band_eV": null, "below_conduction_band_eV": null}]}, "ground_state": {"method": "r²SCAN", "program": "our DFT code", "energy_above_hull_meV_per_atom": 0, "magnetic_order_without_4f_moments": "none"}, "notes_on_the_results": {"notes": ["VASP then ran DD-RSH-CAM on three of the defect's structures and on the perfect cell, with the atoms held. Those are the states that were stable in r²SCAN or might become so, and the hybrid hasn't tested any other charge. The valence-band top is the perfect cell's highest level, moved by r²SCAN's step from its k-point to the true top, and the gap of 5.2 eV is DD-RSH-CAM's by our DFT code. The 4f electrons of Pr are held in the core, so any band edge, level or trapping that they would bring is left out. DD-RSH-CAM's share of exact exchange falls from 100% at short range to 23% at long range, which is the inverse of the crystal's electronic permittivity, and is half way between at 0.3 Å.", "The study in r²SCAN has these doubts. A hole traps itself beside it by 0.40 eV, and in the perfect crystal by 0.27 eV, so the defect hardly binds it, and the energy and levels at a charge of +1 aren't counted. The hybrid ran only on its structures, so a level beside a charge of +1 isn't settled here either.", "As the Fermi level rises through the gap, the defect's charge seems to go from +2 to +1, then 0. (+2/+1) isn't settled, and came out 0.91 eV above the valence-band top and 4.33 eV below the conduction-band bottom. (+1/0) isn't settled, and came out 0.95 eV above the valence-band top and 4.30 eV below the conduction-band bottom. No negative state was found to be stable in the gap.", "Counting from the valence-band top, the study from r²SCAN's energies, in HSE06's gap of 4.2 eV, has (+1/0) at 0.40 eV. That puts (+1/0) 3.81 eV below HSE06's conduction-band bottom. That study's energy at a charge of +1 isn't plain r²SCAN's, whose self-interaction tends to spread a carrier. The trapped hole's energy is taken from its orbital, as calculated in the same structure without that carrier. Not all of that study's levels are settled.", "At a charge of 0, it has 6 O at 2.31 to 2.34 Å, where In had 6 O at 2.17 Å. At a charge of +1, with one unpaired electron and 63% of the atoms' spin on one O, it has 6 O at 2.30 to 2.37 Å, where In had 6 O at 2.17 Å. At a charge of +2, it has 6 O at 2.23 to 2.38 Å, where In had 6 O at 2.17 Å, and 2 O atoms have moved 0.9 to 1.1 Å off their sites, and two O have formed a bond of 1.52 Å.", "At a charge of +2, DD-RSH-CAM leaves a force of 1.7 eV/Å, net of any in the perfect cell, on an atom, so that state might gain up to some tenths of an eV by relaxing. With self-interaction taken out, the study in r²SCAN traps a hole 0.40 eV from the valence-band top, at a charge of +1. Methods can differ by half an eV or more on such a carrier, even on one structure.", "The remaining notes are on the crystal's structure and ground state.", "Learned potentials relaxed some other structures of this formula and put them higher, and DFT didn't calculate them, so one may still be lower."]}, "run_times": {"this_property": ["Our DFT code, r²SCAN DFPT permittivity and Born charges with their ground state (20 atoms, 36 k-points, 144-point k-mesh for the field's response in a reduced basis): 7.0 min on 4 vCPUs (Intel Xeon 6975P-C).", "Our DFT code, RPA@r²SCAN dielectric matrix at one q-point with its ground state (20 atoms, 2 k-points, 1,158 empty bands, 150 eV screening cutoff): 16 s on 16 vCPUs (AMD EPYC).", "Our DFT code, DD-RSH-CAM single point (20 atoms, 24 k-points): 29 s on 16 vCPUs (AMD EPYC).", "Our DFT code, DD-RSH-CAM's screened stand-in single point with band energies (20 atoms, 24 k-points, bands at 2 k-points): 2.5 min on 16 vCPUs (Intel Xeon).", "Our DFT code, r²SCAN single point (20 atoms, 36 k-points): 7 s on 4 vCPUs (AMD EPYC 9R45).", "Our DFT code, HSE06 single point with band energies (20 atoms, 24 k-points, bands at 2 k-points): 57 s on 16 vCPUs (AMD EPYC).", "Our DFT code, r²SCAN single point with band energies (20 atoms, 64 k-points, bands at 4 k-points): 18 s on 4 vCPUs (Intel Xeon 6975P-C).", "Our DFT code, r²SCAN DFPT Γ-point phonons, permittivity and Born charges with their ground state (20 atoms, 36 k-points, 144-point k-mesh for the field's response in a reduced basis): 27 min on 4 vCPUs (Intel Xeon 6975P-C).", "pydefect, finite-size charge corrections, 26 runs: 2 to 4 s each on 4 vCPUs, summing to 64 s.", "Its runs, timed or not, include those on the perfect crystal, and the semilocal search for the defect's structures."]}}